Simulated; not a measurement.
{"formula": "C14H9NOS", "space_group": "P2_1", "property": "spin–orbit splittings at the band edges", "method": {"name": "r²SCAN with spin–orbit coupling", "program": "dft", "known_error": "In our tests on 11 semiconductors with no atom heavier than tellurium, r²SCAN's split-off energies were typically 5% under the measured ones (in Carrier and Wei, arXiv:cond-mat/0403409), while its gaps are usually too narrow, and its spin splittings have had only one test against measurement (Sakano et al., arXiv:1205.3005)."}, "notes": ["The bands, and so the gap, were made self-consistent with spin–orbit coupling, with no atom moved.", "Coordinates of k are in the reciprocal axes of the conventional cell.", "The remaining notes are on the crystal's structure and ground state.", "In a crystal of molecules, the gap in r²SCAN+rVV10 was typically 35 to 45% narrower than by G₀W₀ in our tests."], "structure": {"cell": {"a": 7.477, "b": 7.291, "c": 10.582, "beta": 107.21}, "sites": [["C", "2a", 0.015, 0, 0.2234], ["C", "2a", 0.0361, 0.8835, 0.0154], ["C", "2a", 0.066, 0.4098, 0.8967], ["C", "2a", 0.101, 0.52, 0.6847], ["C", "2a", 0.1458, 0.5578, 0.3381], ["C", "2a", 0.1703, 0.6447, 0.4595], ["C", "2a", 0.1982, 0.0655, 0.2531], ["C", "2a", 0.2202, 0.9493, 0.0462], ["C", "2a", 0.2873, 0.5673, 0.2775], ["C", "2a", 0.3015, 0.0417, 0.1652], ["C", "2a", 0.3253, 0.9178, 0.956], ["C", "2a", 0.3328, 0.7447, 0.5186], ["C", "2a", 0.4499, 0.6652, 0.3363], ["C", "2a", 0.4714, 0.7553, 0.4559], ["H", "2a", 0.0241, 0.311, 0.0767], ["H", "2a", 0.0175, 0.4827, 0.2931], ["H", "2a", 0.2087, 0.3605, 0.9189], ["H", "2a", 0.2634, 0.1339, 0.3462], ["H", "2a", 0.2719, 0.4986, 0.1841], ["H", "2a", 0.3488, 0.8147, 0.6117], ["H", "2a", 0.4442, 0.0906, 0.189], ["H", "2a", 0.4048, 0.3377, 0.5016], ["H", "2a", 0.4412, 0.1742, 0.7118], ["O", "2a", 0.2594, 0.4614, 0.711], ["N", "2a", 0.4085, 0.89, 0.8814], ["S", "2a", 0.0125, 0.1365, 0.4665]], "relaxed_in": "r²SCAN+rVV10", "starting_structure": "a measured one from the Crystallography Open Database"}, "values": {"r²SCAN_gap_without_the_coupling_eV": 2.7, "r²SCAN_gap_with_the_coupling_eV": 2.7, "valence_top_at": "Γ", "conduction_bottom_at": "zone-boundary point k = (0.5, 0, −0.5)", "valence_spin_splitting_meV": 0, "valence_spin_splitting_coefficient_α_eV_Å": "under 0.05", "conduction_spin_splitting_meV": 0, "conduction_spin_splitting_coefficient_α_eV_Å": "under 0.05"}, "ground_state": {"method": "r²SCAN+rVV10", "program": "dft", "energy_above_hull_meV_per_atom": 245, "magnetic_order": "none"}, "notes_on_the_results": {"notes": ["Without the coupling, neither edge is a threefold level that lies clear of the other bands, so no split-off energy is given.", "Spins at the valence edge: the band's two branches lie within 1 meV of each other. Near Γ they have no splitting that is linear in k, or one with a coefficient under 0.05 eV Å. The fit gives about 0.018, which is too small to be resolved here.", "Spins at the conduction edge: the band's two branches lie within 1 meV of each other. Near the zone-boundary point k = (0.5, 0, −0.5) they have no splitting that is linear in k, or one with a coefficient under 0.05 eV Å.", "The remaining notes are on the crystal's structure and ground state.", "Its volume ends 8% smaller and its cell's b ends 7% shorter than in the measured structure from which it began. The calculation leaves out thermal and zero-point expansion."]}, "run_times": {"this_property": ["r²SCAN single point, 2 runs (52 atoms): 7 s (18 k-points) and 16 s (72 k-points) on 16 vCPUs (AMD EPYC).", "r²SCAN single point with band energies, 2 runs (52 atoms, 18 k-points): 10 s (bands at 10 k-points) and 30 s (bands at 56 k-points) on 16 vCPUs (AMD EPYC).", "r²SCAN+SOC single point with band energies (52 atoms, 18 k-points, with a search for the band edges over many further k-points): 98 s on 16 vCPUs (AMD EPYC).", "Together these used 43 vCPU-minutes."]}}